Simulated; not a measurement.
{"formula": "SrRu2Ga3", "space_group": "Cmcm", "property": "electric field gradients and quadrupole couplings", "method": {"name": "r²SCAN", "program": "dft", "known_error": "In our tests on 74 crystals, 83 quadrupole couplings of various elements lay typically 10% from the measured ones, and within 25% four times in five, though small ones can be far off."}, "notes": ["The gradients are for atoms at rest. Vzz is the tensor's principal value of largest size. A coupling is the size of eQVzz/h, for the isotope's tabulated quadrupole moment Q (Stone, IAEA, INDC(NDS)-0833, 2021). A site's number counts its element's sites in the structure's order."], "caution": "Some of these results are doubtful; see the notes after them.", "values": {"sites": {"Sr": {"Vzz_1e21_V_per_m2": -6.3, "asymmetry": 0.84, "isotope": "87Sr", "quadrupole_coupling_size_MHz": 46.5, "highest_NQR_line_MHz": 7.28}, "Ru": {"Vzz_1e21_V_per_m2": -10.2, "asymmetry": 0.13, "isotope": "101Ru", "quadrupole_coupling_size_MHz": 113, "highest_NQR_line_MHz": 33.8}, "Ga1": {"Vzz_1e21_V_per_m2": -11.0, "asymmetry": 0.91, "Vzz_axis": "along a", "isotope": "69Ga", "quadrupole_coupling_size_MHz": 45.6, "highest_NQR_line_MHz": 25.8}, "Ga2": {"Vzz_1e21_V_per_m2": 10.5, "asymmetry": 0.93, "Vzz_axis": "at 77° to its shortest bond (to Ru)", "isotope": "69Ga", "quadrupole_coupling_size_MHz": 43.4, "highest_NQR_line_MHz": 24.7}}}, "structure": {"cell": {"a": 10.107, "b": 7.751, "c": 5.77}, "sites": [["Sr", "4c", 0, 0.1561, 0.25], ["Ru", "8e", 0.3007, 0, 0], ["Ga", "4c", 0, 0.5552, 0.25], ["Ga", "8g", 0.1988, 0.7757, 0.25]], "relaxed_in": "r²SCAN", "starting_structure": "a calculated one from the Open Quantum Materials Database"}, "ground_state": {"method": "r²SCAN", "program": "dft", "energy_above_hull_meV_per_atom": 0, "magnetic_order": "none"}, "notes_on_the_results": {"notes": ["By Löwdin's projections, Ga1's p orbital along the axis of Vzz holds 0.79 electrons, and the two across it 0.67 each on average; Ga2's p orbital along the axis of Vzz holds 0.65 electrons, and the two across it 0.75 each on average. These counts move charge from anions to cations, so they compare only between sites with like neighbours, and to about 0.03 electron. In our tests an imbalance of under 0.2 electron followed the gradient poorly.", "At Sr and Ru, a coarser mesh of k-points may change the gradient by up to a quarter, or by 0.04 × 10²¹ V/m² where it is small.", "Where the asymmetry is near 1, Vzz's sign and axis say little."]}, "run_times": {"this_property": ["r²SCAN single point with electric field gradients, 2 runs (12 atoms): 11 s (420 k-points) and 18 s (900 k-points) on 16 vCPUs (AMD EPYC).", "r²SCAN single point (12 atoms, 420 k-points): 11 s on 16 vCPUs (AMD EPYC).", "Together these used 11 vCPU-minutes."]}}